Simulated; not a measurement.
{"formula": "Cs4ZrTe4", "space_group": "P4_2/nmc", "property": "electric field gradients and quadrupole couplings", "method": {"name": "r²SCAN+rVV10", "program": "dft", "known_error": "In our tests on 74 crystals, 83 quadrupole couplings of various elements lay typically 10% from the measured ones, and within 25% four times in five, though small ones can be far off."}, "notes": ["The gradients are for atoms at rest. Vzz is the tensor's principal value of largest size. A coupling is the size of eQVzz/h, for the isotope's tabulated quadrupole moment Q (Stone, IAEA, INDC(NDS)-0833, 2021).", "Spin–orbit coupling is left out, which can move the gradients at and beside Te. In our tests it moved some heavy elements' by next to nothing, and Bi's in Bi₂Se₃ by over half.", "The remaining notes are on the crystal's structure and ground state.", "The gap in r²SCAN+rVV10 is typically 20 to 30% too narrow, by our tests.", "With spin–orbit coupling a gap in r²SCAN+rVV10 is usually too narrow, so it needn't be nearer the real one than the gap without."], "caution": "Some of these results are doubtful; see the notes after them.", "values": {"sites": {"Cs": {"Vzz_1e21_V_per_m2": 2.96, "asymmetry": 0.98, "isotope": "133Cs", "quadrupole_coupling_size_MHz": 0.246, "highest_NQR_line_MHz": 0.047}, "Zr": {"Vzz_1e21_V_per_m2": 1.77, "asymmetry": 0.0, "isotope": "91Zr", "quadrupole_coupling_size_MHz": 7.53, "highest_NQR_line_MHz": 2.26}, "Te": {"Vzz_1e21_V_per_m2": -3.11, "asymmetry": 0.82}}}, "structure": {"origin_choice": 2, "cell": {"a": 10.675, "c": 8.029}, "sites": [["Cs", "8g", 0.25, 0.0292, 0.5884], ["Zr", "2a", 0.75, 0.25, 0.75], ["Te", "8g", 0.25, 0.5364, 0.0599]], "relaxed_in": "r²SCAN+rVV10", "starting_structure": "a calculated one from the Alexandria database"}, "ground_state": {"method": "r²SCAN+rVV10", "program": "dft", "energy_above_hull_meV_per_atom": 0, "magnetic_order": "none"}, "notes_on_the_results": {"notes": ["Where the asymmetry is near 1, Vzz's sign and axis say little."]}, "run_times": {"this_property": ["r²SCAN+rVV10 single point with electric field gradients (18 atoms, 54 k-points): 18 s on 16 vCPUs (Intel Xeon)."]}}